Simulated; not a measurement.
{"formula": "Mn3PtN", "space_group": "Pm-3m", "property": "plasma frequency and Fermi velocity", "method": {"name": "r²SCAN", "program": "The DFT code and BoltzTraP2 26.3.1", "known_error": "In our tests on 28 metals, its plasma frequencies missed the measured ones by 13% in the median and were mostly too high, most of all in the magnets Fe and FeSn, at 1.7 and 2.6 times the measured."}, "notes": ["BoltzTraP2 interpolated the bands from 999 irreducible k-points. The sums over the Fermi surface are at 300 K, without spin–orbit coupling, averaged over magnetic domains. The plasma frequency is Drude's, unscreened. All electrons are taken to have one mean free path λ, which isn't calculated. Correlations that make electrons heavier are left out.", "These are the figures of the magnetic order that is given, and can change much with that order.", "The remaining notes are on the crystal's structure and ground state.", "r²SCAN can give a metal moments that are too large, or that the real one lacks, and can choose the wrong order.", "r²SCAN's large moments on Mn made several metals' volumes over 5% too large in our tests."], "caution": "The crystal's structure or ground state is in some doubt; see the notes after the results.", "structure": {"cell": {"a": 3.99}, "sites": [["Mn", "3c", 0, 0.5, 0.5], ["Pt", "1a", 0, 0, 0], ["N", "1b", 0.5, 0.5, 0.5]], "relaxed_in": "r²SCAN", "starting_structure": "a measured one from the Crystallography Open Database"}, "values": {"plasma_frequency_eV": 2.4, "rms_fermi_velocity_1e5_m_per_s": 2.8, "resistivity_times_mean_free_path_1e-16_ohm_m2": 27.7}, "ground_state": {"method": "r²SCAN", "program": "dft", "energy_above_hull_meV_per_atom": 0, "magnetic_order": "antiferromagnetic"}, "notes_on_the_results": {"notes": ["The remaining notes are on the crystal's structure and ground state.", "In its magnetic order, a distortion strains the crystal by up to 2.1% and shifts atoms by up to 0.03 Å, which is averaged out in the structure that is given."]}, "run_times": {"this_property": ["r²SCAN single point with band energies, 8 runs (10 atoms, 720 k-points, spin-polarised): from 31 s (bands at 320 k-points) to 1.7 min (bands at 499 k-points) on 16 vCPUs, summing to 8.8 min.", "BoltzTraP2, band interpolation and Boltzmann transport, 4 runs (10 atoms, 8 bands): from 5 s (72 irreducible k-points) to 9 s (999 irreducible k-points) on 4 vCPUs (Intel Xeon), summing to 25 s.", "Together these used 2.4 vCPU-hours."]}}